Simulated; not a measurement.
{"formula": "RbAcMgSe3", "space_group": "P2_1/m", "property": "relaxed structure and formation energy", "method": {"name": "r²SCAN+rVV10", "program": "dft", "known_error": "On compounds with a large volume per atom in our tests, it missed measured formation enthalpies by 0.06 eV per atom and volumes by 1.7% on average."}, "notes": ["A learned potential took the relaxation's first steps, and DFT finished it. No distortion of lower symmetry was looked for, except any that an order of spins or orbitals brings, so the crystal may be unstable against one.", "The values with spin–orbit coupling rest on a further run, with no atom moved. All the others leave it out.", "The hull is built from a list of measured and predicted phases of these elements, in the same method. Most of those were relaxed by a learned potential and then loosely by DFT, which in a few left the potential's cell as it was.", "A label such as Se1 counts that element's sites, in the structure's order.", "The formation energy is relative to bcc Rb, hcp Mg, fcc Ac and trigonal Se.", "Our list of phases has no other structure of this formula, so none was compared.", "Actinium has no stable isotope, so this crystal is radioactive.", "The gap in r²SCAN+rVV10 is typically 20 to 30% too narrow, by our tests."], "values": {"formation_energy_eV_per_atom": -1.815, "energy_above_hull_meV_per_atom": 70, "cohesive_energy_eV_per_atom": 4.25, "band_gap_eV": 3.06, "gap_is_direct": false, "least_direct_gap_eV": 3.08, "density_g_per_cm3": 4.51, "volume_Å3_per_atom": 35.17, "magnetic_order": "none", "formation_energy_with_spin_orbit_eV_per_atom": -1.813, "band_gap_with_spin_orbit_eV": 2.96, "least_direct_gap_with_spin_orbit_eV": 2.96, "dimensions_of_bonding": 3, "is_polar": false, "nearest_neighbours_Å": {"Mg–Se": 2.51, "Ac–Se": 3.07, "Rb–Se": 3.49}, "neighbours": {"Rb": "7 Se at 3.49 to 3.82 Å", "Mg": "4 Se (1 at 2.51, 1 at 2.59 and 2 at 2.63 Å) [MgSe₄ tetrahedron, angles 104 to 117°]", "Ac": "6 Se at 3.07 to 3.29 Å [AcSe₆ octahedron, angles 82 to 98°]", "Se1": "1 Mg at 2.51 Å, 2 Ac at 3.11 Å and 3 Rb (1 at 3.54 and 2 at 3.58 Å)", "Se2": "3 Ac (1 at 3.07 and 2 at 3.08 Å) and 2 Rb at 3.49 Å", "Se3": "3 Mg (1 at 2.59 and 2 at 2.63 Å), 1 Ac at 3.29 Å and 2 Rb at 3.82 Å"}, "shortest_distances_of_other_pairs_Å": {"Mg–Mg": 3.22, "Mg–Ac": 3.82}, "lowest_mixture_of_other_formulas": [{"formula": "RbAcSe2", "space_group": "R-3m", "share_of_atoms": 0.667, "formation_energy_eV_per_atom": -2.092, "structure_is_by_analogy": true}, {"formula": "MgSe", "space_group": "Fm-3m", "share_of_atoms": 0.333, "formation_energy_eV_per_atom": -1.473, "structure_is_from": "the Materials Project"}], "energy_above_that_mixture_meV_per_atom": 70}, "structure": {"cell": {"a": 9.552, "b": 4.499, "c": 10.046, "beta": 102.14}, "sites": [["Rb", "2e", 0.1842, 0.25, 0.2172], ["Mg", "2e", 0.0825, 0.25, 0.6022], ["Ac", "2e", 0.6622, 0.25, 0.1508], ["Se", "2e", 0.1143, 0.25, 0.8567], ["Se", "2e", 0.5562, 0.25, 0.8408], ["Se", "2e", 0.8163, 0.25, 0.4758]], "relaxed_in": "r²SCAN+rVV10", "before_relaxation": {"source": "a calculated one from the Alexandria database", "space_group": "P2_1/m", "cell": {"a": 9.733, "b": 4.53, "c": 10.408, "beta": 103.9}, "sites": [["Rb", "2e", 0.1869, 0.25, 0.2122], ["Mg", "2e", 0.0811, 0.25, 0.6027], ["Ac", "2e", 0.6625, 0.25, 0.1509], ["Se", "2e", 0.1166, 0.25, 0.8525], ["Se", "2e", 0.5541, 0.25, 0.8475], ["Se", "2e", 0.8161, 0.25, 0.4704]]}}, "notes_on_the_results": {"notes": ["Through its 4 Se, Mg shares edges with 2 Mg and 2 Ac, and corners with 2 Mg (Mg–Se–Mg 117°) and 1 Ac. Through its 6 Se, Ac shares edges with 2 Mg and 4 Ac, and a corner with 1 Mg. That count leaves out Rb.", "No moments survive from a start with parallel spins.", "The band gap is indirect, from a point near k = (0.47, 0.25, −0.02) to Γ. The least direct gap lies at Γ. Here k is in the reciprocal axes of the conventional cell."]}, "run_times": {"relaxation_and_ground_state": ["The learned potential PET-MAD, first guess at the structure, which DFT may not use (12 atoms): 13 s on 4 vCPUs (Intel Xeon).", "r²SCAN+rVV10 single point, 2 runs (12 atoms): 65 s (16 k-points) and 2.7 min (30 k-points, spin-polarised) on 4 vCPUs (Intel Xeon).", "r²SCAN+rVV10 relaxation, 2 runs (12 atoms): 57 s (90 k-points, 2 steps) and 3.3 min (30 k-points, 14 steps) on 16 vCPUs (Intel Xeon).", "r²SCAN+rVV10 single point with band energies, 2 runs (12 atoms, 30 k-points): 34 s (bands at 69 k-points) and 40 s (bands at 35 k-points) on 16 vCPUs (Intel Xeon).", "r²SCAN+rVV10 single point with band energies (12 atoms, 30 k-points, bands at 15 k-points): 72 s on 4 vCPUs (Intel Xeon).", "r²SCAN+rVV10+SOC single point with band energies (12 atoms, 16 k-points, bands at 13 k-points): 1.8 min on 16 vCPUs (Intel Xeon).", "Together these used 2.3 vCPU-hours."]}}